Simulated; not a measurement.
{"formula": "K3Na3FeCl8", "space_group": "C2/m", "property": "relaxed structure and formation energy", "method": {"name": "r²SCAN+U+rVV10 (U = 2.5 eV on Fe)", "program": "dft", "known_error": "On oxides and halides with a U in our tests, it missed measured formation enthalpies by 0.03 eV per atom and volumes by 2% on average. Its competing phases and elements may have used any of our builds. Put on one zero, their energies agreed within 0.13 meV per atom in nine of ten, but about one magnetic run in fifty ended in another state."}, "notes": ["A learned potential took the relaxation's first steps, and DFT finished it. No distortion of lower symmetry was looked for, except any that an order of spins or orbitals brings, so the crystal may be unstable against one.", "The hull is built from a list of measured and predicted phases of these elements, in the same method. Most of those were relaxed by a learned potential and then loosely by DFT, which in a few left the potential's cell as it was.", "The energies of the metals with a U, and of O₂, F₂ and Cl₂, each have a shift that is fitted to measured formation enthalpies.", "A label such as K1 counts that element's sites, in the structure's order.", "The formation energy is relative to bcc K, bcc Na, Fe's fitted energy and Cl₂'s fitted energy.", "Our list of phases has no other structure of this formula, so none was compared.", "In our tests on five chlorides and bromides, the gap in r²SCAN with a U was up to 1.5 eV too narrow.", "r²SCAN+U+rVV10 can choose the wrong magnetic order, or give one to a crystal that really has none.", "With a U, an order of the d orbitals can distort a crystal far more than it really does."], "caution": "Some of these results are doubtful; see the notes after them.", "values": {"formation_energy_eV_per_atom": -1.956, "energy_above_hull_meV_per_atom": 38, "band_gap_eV": 3.24, "gap_is_direct": true, "least_direct_gap_eV": 3.24, "density_g_per_cm3": 2.21, "volume_Å3_per_atom": 26.35, "magnetic_order": "ferromagnetic", "kind_of_order_is_decided_in_this_method": false, "net_moment_μB_per_formula_unit": 4.0, "dimensions_of_bonding": 3, "is_polar": false, "nearest_neighbours_Å": {"Fe–Cl": 2.52, "Na–Cl": 2.79, "K–Cl": 3.05}, "neighbours": {"K1 and K2": "6 Cl at 3.05 to 3.07 Å [KCl₆ octahedron, angles 73 to 107°]", "Na1 and Na2": "6 Cl at 2.79 to 2.82 Å [NaCl₆ octahedron, angles 77 to 103°]", "Fe": "6 Cl (4 at 2.52 and 2 at 2.56 Å) [FeCl₆ octahedron]", "Cl1 and Cl3": "1 Fe at 2.52 to 2.56 Å, 2 Na at 2.81 to 2.82 Å and 2 K at 3.06 to 3.07 Å", "Cl2": "3 Na at 2.79 Å and 3 K at 3.05 Å"}, "lowest_mixture_of_other_formulas": [{"formula": "K3NaFeCl6", "space_group": "C2/c", "share_of_atoms": 0.733, "formation_energy_eV_per_atom": -1.96, "structure_is_from": "the Materials Project"}, {"formula": "NaCl", "space_group": "Fm-3m", "share_of_atoms": 0.267, "formation_energy_eV_per_atom": -2.091, "structure_is_from": "the Materials Project"}], "energy_above_that_mixture_meV_per_atom": 38}, "structure": {"cell": {"a": 13.929, "b": 8.042, "c": 8.441, "beta": 123.28}, "sites": [["K", "2a", 0, 0, 0], ["K", "4e", 0.25, 0.25, 0], ["Na", "2d", 0, 0.5, 0.5], ["Na", "4f", 0.25, 0.25, 0.5], ["Fe", "2c", 0, 0, 0.5], ["Cl", "4i", 0.2196, 0, 0.7018], ["Cl", "4i", 0.2602, 0, 0.2806], ["Cl", "8j", 0.0087, 0.226, 0.3009]], "relaxed_in": "r²SCAN+U+rVV10 (U = 2.5 eV on Fe)", "before_relaxation": {"source": "a calculated one from the Alexandria database", "space_group": "R-3m", "cell": {"a": 8.237, "c": 21.455}, "sites": [["K", "9d", 0.5, 0, 0.5], ["Na", "9e", 0.5, 0, 0], ["Fe", "3a", 0, 0, 0], ["Cl", "6c", 0, 0, 0.2599], ["Cl", "18h", 0.1479, 0.8521, 0.0658]]}}, "notes_on_the_results": {"notes": ["Another state ties with parallel spins, which are shown by convention.", "The crystal's structure is within 0.1 Å of space group R-3m.", "The crystal's relaxation began in space group R-3m with 15 atoms in the primitive cell, and didn't keep that symmetry.", "Through its 6 Cl, each Na shares edges with 4 Na and 2 Fe. Through its 6 Cl, Fe shares edges with 6 Na. That count leaves out K.", "The magnetic order is undecided, since the lowest states are too close to rank with confidence. The spins lie 8.0 Å or more apart and hardly couple, so they would be paramagnetic at all but the lowest temperatures.", "The gap depends on the order: in r²SCAN+U+rVV10 and on the same k-points, another state, with opposed spins and no net moment, has a gap that is 0.05 eV wider.", "Occupations of the d shells' natural orbitals, out of 1 for each spin, with U = 2.5 eV on Fe: Fe, majority 1.00 × 5 and minority 0.99, 0.12, 0.09, 0.02 × 2.", "The electrons with a U may settle in several states, and this is the lowest that a search found in this cell. The orbitals with a U have less symmetry than the starting structure, and the atoms were free to follow.", "The band gap is direct, at the zone-boundary point k = (1, 0, 0). Both edges of the gap belong to the minority spin. Here k is in the reciprocal axes of the conventional cell."]}, "run_times": {"relaxation_and_ground_state": ["The learned potential PET-OMat, first guess at the structure, which DFT may not use (15 atoms): 11 s on 4 vCPUs (AMD EPYC).", "r²SCAN+U+rVV10 single point, 8 runs (15 atoms): from 7 s (16 k-points, light settings) to 49 s (3×3×3 k-mesh, spin-polarised) on 4 vCPUs (Intel Xeon), summing to 3.1 min.", "r²SCAN+U+rVV10 single point, 8 runs (spin-polarised, light settings): from 4 s (15 atoms, 30 k-points) to 39 s (30 atoms, 8 k-points) on 16 vCPUs, summing to 99 s.", "r²SCAN+U+rVV10 search for the lowest filling of the orbitals, 3 runs (15 atoms, 9 k-points, spin-polarised, light settings): 25 s to 5.6 min each on 4 vCPUs (Intel Xeon), summing to 9.1 min.", "r²SCAN+U+rVV10 relaxation, 6 runs (spin-polarised): from 11 s (15 atoms, 3×3×3 k-mesh, 5 steps) to 74 s (15 atoms, 3×3×3 k-mesh, 7 steps) on 16 vCPUs, summing to 3.7 min.", "r²SCAN+U+rVV10 single point with band energies, 3 runs (15 atoms, 128 k-points, spin-polarised): from 19 s (bands at 11 k-points) to 49 s (bands at 73 k-points) on 16 vCPUs (Intel Xeon), summing to 94 s.", "Together these used 2.7 vCPU-hours."]}}